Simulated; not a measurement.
{"formula": "C8H7N3O3", "space_group": "Cc", "property": "spin–orbit splittings at the band edges", "method": {"name": "r²SCAN with spin–orbit coupling", "program": "dft", "known_error": "In our tests on 11 semiconductors with no atom heavier than tellurium, r²SCAN's split-off energies were typically 5% under the measured ones (in Carrier and Wei, arXiv:cond-mat/0403409), while its gaps are usually too narrow, and its spin splittings have had only one test against measurement (Sakano et al., arXiv:1205.3005)."}, "notes": ["The bands, and so the gap, were made self-consistent with spin–orbit coupling, with no atom moved.", "Coordinates of k are in the reciprocal axes of the conventional cell."], "caution": "The crystal's structure or ground state is in some doubt; see the notes after the results.", "values": {"r²SCAN_gap_without_the_coupling_eV": 1.97, "r²SCAN_gap_with_the_coupling_eV": 1.97, "valence_top_at": "zone-boundary point k = (0, 1, 0)", "conduction_bottom_at": "near k = (0.43, 0.07, −0.51)", "valence_spin_splitting_meV": 0, "valence_spin_splitting_coefficient_α_eV_Å": "under 0.05", "conduction_spin_splitting_meV": 0}, "structure": {"cell": {"a": 7.368, "b": 19.286, "c": 5.991, "beta": 107.35}, "sites": [["C", "4a", 0, 0.056, 0], ["C", "4a", 0.0535, 0.1218, 0.6772], ["C", "4a", 0.1192, 0.0879, 0.8899], ["C", "4a", 0.2338, 0.4082, 0.1762], ["C", "4a", 0.3057, 0.4418, 0.3888], ["C", "4a", 0.3123, 0.274, 0.5698], ["C", "4a", 0.3574, 0.376, 0.0708], ["C", "4a", 0.4446, 0.2399, 0.4738], ["H", "4a", 0.0585, 0.0314, 0.168], ["H", "4a", 0.0956, 0.2497, 0.069], ["H", "4a", 0.0819, 0.4069, 0.0904], ["H", "4a", 0.151, 0.1453, 0.5961], ["H", "4a", 0.1331, 0.3366, 0.797], ["H", "4a", 0.1592, 0.2695, 0.4899], ["H", "4a", 0.2082, 0.4655, 0.47], ["O", "4a", 0.3856, 0.0481, 0.1745], ["O", "4a", 0.4001, 0.2016, 0.3006], ["O", "4a", 0.4265, 0.1188, 0.9134], ["N", "4a", 0.2794, 0.3416, 0.8602], ["N", "4a", 0.3246, 0.0847, 0.0004], ["N", "4a", 0.39, 0.3093, 0.76]], "relaxed_in": "r²SCAN+rVV10", "starting_structure": "a measured one from the Crystallography Open Database"}, "ground_state": {"method": "r²SCAN+rVV10", "program": "dft", "energy_above_hull_meV_per_atom": 434, "magnetic_order": "none"}, "notes_on_the_results": {"notes": ["Without the coupling, neither edge is a threefold level that lies clear of the other bands, so no split-off energy is given.", "Spins at the valence edge: the band's two branches lie within 1 meV of each other. Near the zone-boundary point k = (0, 1, 0) they have no splitting that is linear in k, or one with a coefficient under 0.05 eV Å.", "Spins at the conduction edge: the band's two branches lie within 1 meV of each other. The edge lies 0.155 Å⁻¹ from the zone-boundary point k = (0.5, 0.5, −0.5), where time reversal makes them meet, and 5.0 meV lower than the band there. That is more than the splitting, so the edge has been moved by something else, and no linear coefficient describes it.", "The remaining notes are on the crystal's structure and ground state.", "In our tests on crystals of molecules, so narrow a gap in r²SCAN+rVV10 was typically 25 to 40% narrower than HSE06's, which may itself be too narrow."]}, "run_times": {"this_property": ["r²SCAN single point (42 atoms, 24 k-points): 20 s on 4 vCPUs (AMD EPYC).", "r²SCAN single point (42 atoms, 108 k-points): 20 s on 16 vCPUs (AMD EPYC).", "r²SCAN single point with band energies, 2 runs (42 atoms, 24 k-points): 13 s (bands at 32 k-points) and 17 s (bands at 84 k-points) on 16 vCPUs (AMD EPYC).", "r²SCAN+SOC single point with band energies (42 atoms, 24 k-points, with a search for the band edges over many further k-points): 93 s on 16 vCPUs (AMD EPYC).", "Together these used 39 vCPU-minutes."]}}